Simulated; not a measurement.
{"formula": "CaAuIn2", "space_group": "Cmcm", "property": "Bader charges", "method": {"name": "r²SCAN, with Bader's analysis of the density", "program": "our DFT code", "known_error": "In our tests on over 100 crystals, our DFT code's and VASP's mean charges of an element differed by 0.01 e in the median, and by about 0.3 e at most, in perchlorates, where our DFT code's match a calculation with all the electrons."}, "notes": ["A Bader charge is not an oxidation state: in a salt it's usually smaller, and in an alloy it also counts how the atoms share the space.", "Our own script averages the atoms' charges, and gives any maximum of the density on a bond between two like atoms of a non-metal or metalloid to those atoms.", "Electrons between the atoms, as in an electride, count as an atom's unless the density has a maximum there.", "The values leave out spin–orbit coupling."], "structure": {"cell": {"a": 4.581, "b": 10.868, "c": 7.596}, "sites": [["Ca", "4c", 0, 0.0749, 0.25], ["Au", "4c", 0, 0.7891, 0.25], ["In", "8f", 0, 0.3646, 0.0507]], "relaxed_in": "r²SCAN", "starting_structure": "a measured one from the Crystallography Open Database"}, "values": {"mean_charges_e": {"Ca": 1.4, "Au": -1.38, "In": -0.01}, "mean_basin_volumes_Å3": {"Ca": 14.8, "Au": 28.7, "In": 25.5}}, "ground_state": {"method": "r²SCAN", "program": "our DFT code", "energy_above_hull_meV_per_atom": 0, "magnetic_order": "none"}, "run_times": {"this_property": ["Our DFT code, r²SCAN single point with Bader charges (8 atoms, 540 k-points): 13 s on 4 vCPUs (AMD EPYC)."]}}